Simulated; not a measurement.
{"formula": "LaMgPd5P2", "space_group": "P4/mmm", "property": "plasma frequency and Fermi velocity", "method": {"name": "r²SCAN", "program": "The DFT code and BoltzTraP2 26.3.1", "known_error": "In our tests on 28 metals, its plasma frequencies missed the measured ones by 13% in the median and were mostly too high, most of all in the magnets Fe and FeSn, at 1.7 and 2.6 times the measured."}, "notes": ["BoltzTraP2 interpolated the bands from 354 irreducible k-points. The sums over the Fermi surface are at 300 K, without spin–orbit coupling. The plasma frequency is Drude's, unscreened. All electrons are taken to have one mean free path λ, which isn't calculated. Correlations that make electrons heavier are left out."], "values": {"plasma_frequency_eV": 3.47, "rms_fermi_velocity_1e5_m_per_s": 5.96, "resistivity_times_mean_free_path_1e-16_ohm_m2": 25.5, "lowest_plasma_frequency_eV": 2.87, "highest_plasma_frequency_eV": 3.74, "resistivity_times_mean_free_path_along_best_axis_1e-16_ohm_m2": 22.6, "resistivity_times_mean_free_path_along_worst_axis_1e-16_ohm_m2": 34.5}, "structure": {"cell": {"a": 4.177, "c": 8.486}, "sites": [["La", "1a", 0, 0, 0], ["Mg", "1b", 0, 0, 0.5], ["Pd", "1d", 0.5, 0.5, 0.5], ["Pd", "4i", 0, 0.5, 0.2795], ["P", "2h", 0.5, 0.5, 0.1354]], "relaxed_in": "r²SCAN", "starting_structure": "a calculated one from the Alexandria database"}, "ground_state": {"method": "r²SCAN", "program": "dft", "energy_above_hull_meV_per_atom": 3, "magnetic_order": "none"}, "notes_on_the_results": {"notes": ["The plasma frequency is 3.74 eV in the ab plane and 2.87 along c, with a root mean square of 3.47. On their own k-mesh, these sums have 0.21 states per eV and atom at the Fermi level.", "The resistivity times λ is 22.6 × 10⁻¹⁶ Ω m² in the ab plane and 34.5 along c, with a harmonic mean of 25.5."]}, "run_times": {"this_property": ["r²SCAN single point with band energies, 2 runs (9 atoms, 294 k-points): 16 s (bands at 60 k-points) and 23 s (bands at 140 k-points) on 4 vCPUs (AMD EPYC).", "r²SCAN single point with band energies, 3 runs (9 atoms, 294 k-points): from 12 s (bands at 354 k-points) to 16 s (bands at 320 k-points) on 16 vCPUs (AMD EPYC), summing to 41 s.", "BoltzTraP2, band interpolation and Boltzmann transport, 3 runs (9 atoms, 5 bands): from 5 s (60 irreducible k-points) to 5 s (354 irreducible k-points) on 4 vCPUs (AMD EPYC), summing to 15 s.", "Together these used 15 vCPU-minutes."]}}